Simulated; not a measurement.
{"step": "Pt(CH3)3(Cp)* → Pt(CH3)3* + (Cp)*", "covered_by": "Si*, 25 in the cell, or 15.8 a nm²", "abbreviations": {"Cp": "cyclopentadienyl, C5H5"}, "face": "PtSi(011)", "about": "Part of a network of reactions for the thermal atomic layer deposition of PtSi on itself. The slab was cut from the crystal at rev-vdW-DF2's lattice (a = 5.657, b = 3.626, c = 5.967 Å), and is 8.2 Å thick, with its lowest 50% of atoms held and Si outermost. In rev-vdW-DF2 it had the lowest surface energy of 37 endings of 9 low-index faces that aren't polar, each in its smallest cell, at chemical potentials midway between those of the film's equilibria with its two neighbouring solids. In rev-vdW-DF2's tests of this slab with Cl, CO and an adatom, a finer k-mesh than the energies' moved an energy of adsorption by up to 0.02 eV (1.4%), and more held layers by 0.11 eV (9.7%), where the percentages are of those energies' mean size.", "method": "Plane-wave PAW DFT in our DFT code. rev-vdW-DF2 made the structures and vibrations, from starts that learned potentials proposed, and r²SCAN+rVV10, optB88-vdW and RPBE are single points on those structures. optB88-vdW is close kin to rev-vdW-DF2, so their agreement shows little. RPBE has no dispersion, so it binds large fragments too weakly, to the slab and to each other. A star marks what is adsorbed. Energies are electronic, with no zero-point energy unless they say so. PET-MAD ran with D3 dispersion. The slab is Pt48Si48, with its lowest 48 atoms held, in a cell of 1.58 nm² by 30 Å, with a dipole correction. Its k-mesh is 2×2 shifted for structures and 2×2 shifted for energies, which are extrapolated from a Gaussian smearing of 0.2 eV. Each energy had a search for lower electronic states. rev-vdW-DF2's also tested for a magnet, and the other methods have spin only where it found one. In a bond or a structure the slab's atoms are marked (s) and the layer's (l), and z is from the slab's highest atom under the layer alone. Atoms count as bonded within 1.22 times the sum of their covalent radii plus 0.1 Å, and hollows of different stacking aren't told apart. Wavenumbers are with the slab held still, so by the reduced mass the stretch of a bond to one of its atoms is too low, by up to about half where that atom is much the lighter. The layer is held still too, so the stretch of a heavy atom's bond to one of its light atoms can be several times too low. The layer serves as the surface. Its atoms stay near their places in the lowest arrangement found in which all touch the slab, and none of the slab's moves by over about 1.8 Å. Each energy is taken against that layer alone. Whatever the equation names is added to the whole layer. Whether such a layer would form, or last at a process's temperature, isn't tested here. Each reactant and product is at its lowest found, in a cell of its own with the whole layer. But Pt(CH3)3(Cp)* was sought by landing the free molecule, so a lower form may lie behind a barrier. A path may pass through such a form, and the values still count from the given one.", "the_layer_alone_in_rev-vdW-DF2": {"copies_by_their_bonds": {"Si to 1 Pt and 1 Si": 13, "Si to 1 Si": 7, "Si to 1 Pt and 2 Si": 2, "Si to 2 Pt and 1 Si": 2, "no bond to the slab": 1}, "contacts_of_bonding_length_between_copies": {"Si–Si": 39}, "it_rebuilds_the_face": "It moves atoms of the slab by up to about 0.8 Å."}, "search": "The learned potential PET-MAD began 64 scans, and refined the lowest. DFT tried 2 of its lowest paths, and a lower one may exist. Moves between sites are taken to be faster than the step.", "known_errors": ["Against 15 barriers of small molecules on Ru, Rh, Ir and NiAl, derived from measurements (three are those of functionals that match molecular beams, one of them RPBE), the mean absolute error was 0.41 eV (46% of the mean size) in rev-vdW-DF2, 0.50 (55%) in r²SCAN+rVV10, 0.35 (39%) in optB88-vdW and 0.16 (18%) in RPBE. On average rev-vdW-DF2 put the 7 from the gas 0.56 eV (77%) too low, the 5 splittings on the surface 0.29 eV (31%) too low and the 3 recombinations 0.28 eV (22%) too high. In rev-vdW-DF2, 29 differences between them of over 0.2 eV (0.87 on average) were 58% off, and 86% had the right sign. So rev-vdW-DF2 missed our pass mark (0.2 eV and 25%, with differences under 50% off and 85% right in sign). RPBE met it. Trends between faces are barely tested. No measured case had a halogen, a precursor or a large ligand, or was on Mo or a silicide.", "In all 26 whole reactions that were checked against tabulated enthalpies (of metal halides, carbonyls and RuO₄), all four methods put the way from the gaseous precursor to the film too far uphill, by a mean 1.6 to 1.9 eV a molecule (47% to 57% of the mean size). Their spread doesn't show this error, and how it's shared among the steps is unknown.", "That check is of clean faces. Among spectators only two values were checked, water's binding among O on Ru and CO's barrier to burning among O on Rh (with 0.44 of a layer, against the measured 0.5), and the mean absolute error was 0.18 eV (20% of the mean size) in rev-vdW-DF2, 0.33 (37%) in r²SCAN+rVV10, 0.18 (21%) in optB88-vdW and 0.27 (30%) in RPBE. These are too few for a pass.", "A lower arrangement may exist. A fragment that is no step's reactant has seldom had such a start.", "Of 161 random states and tops on covered faces, a search twice as long from another seed found one lower by over 0.1 eV for 29 (18%), by 1.12 eV at most, and only a higher one for 25. It found one for 1 of the 2 that had none.", "In 14 random cases with no spin in the narrower cells, VASP's r²SCAN+rVV10 gave the saddles' heights over their two ends within 0.008 eV of this program's on average (1.0% of their mean size), and 0.04 eV at worst."], "outcome": "The top is a saddle that was converged on DFT's forces, with a negative curvature along its mode. DFT relaxations from its two sides gave the structures before and after it. Those could stop at 0.05 eV/Å, so either may be a shelf and no true minimum. It's the highest point of a path of several stages, not all of which DFT followed. The reactants are still whole on both sides of this saddle, so it only changes how they're bound. A further search went on from there towards the products, and its top lies 0.35 eV lower in rev-vdW-DF2.", "top_above_the_reactants_eV": {"covered": {"rev-vdW-DF2": 0.4, "r²SCAN+rVV10": 0.5, "optB88-vdW": 0.36, "RPBE": 0.75, "range": "0.39 eV, 78% of their mean size (0.14 eV without RPBE)"}}, "top_above_the_free_molecule_eV": {"covered": {"rev-vdW-DF2": -0.23, "r²SCAN+rVV10": -0.17, "optB88-vdW": -0.42, "RPBE": 1.15, "range": "1.57 eV, 319% of their mean size (0.25 eV without RPBE)", "signs": "differ, but only by RPBE's"}}, "rates": {"about": "By transition-state theory, at kT/h over the highest in free energy of the top and the two sides, with no tunnelling, diffusion or count of equivalent paths. Where two fragments meet, a constant is per site, and is to be multiplied by both coverages. The adsorbate's atoms vibrate harmonically on a rigid slab, with imaginary modes and those under 50 cm⁻¹ raised to that, which understates the entropy of what is loosely bound. They leave out the layer's own vibrations and the entropy of its arrangements. The products apart have no energy here, so no rise to them is counted.", "°C": [200, 300, 400], "forward": {"rev-vdW-DF2_zero_point_change_to_the_top_eV": -0.01, "rev-vdW-DF2_prefactor_over_the_top_at_300_°C_per_s": "8.2e+11", "log10_rate_constant_per_s": {"rev-vdW-DF2": [7.8, 8.5, 9.0], "r²SCAN+rVV10": [6.7, 7.6, 8.2], "optB88-vdW": [8.2, 8.9, 9.3], "RPBE": [4.0, 5.4, 6.4], "range": [4.2, 3.5, 2.9], "range_without_RPBE": [1.5, 1.3, 1.1]}}, "from_the_gas": {"about": "Of an ideal gas that is trapped at every collision, and then either leaves or takes this step, on 15 sites a nm².", "collisions_per_site_and_s_at_10_Pa": [4600.0, 4200.0, 3900.0], "log10_chance_per_collision": {"rev-vdW-DF2": [-4.1, -4.3, -4.5], "r²SCAN+rVV10": [-4.7, -4.9, -4.9], "optB88-vdW": [-2.1, -2.7, -3.1], "RPBE": [-18.8, -16.5, -14.9], "range": [16.7, 13.8, 11.8], "range_without_RPBE": [2.6, 2.2, 1.8]}}}, "in_rev-vdW-DF2": {"apart": {"Pt(CH3)3(Cp)*": "no bond to the slab", "(Cp)*": "C to 1 Si (×3)"}, "along_the_path": {"before": {"eV_against_the_top_on_the_structures_mesh": -0.39, "parting_Pt1–C20_Å": 2.35, "bonded": "no bond to the slab"}, "top": {"eV_against_the_top_on_the_structures_mesh": 0.0, "parting_Pt1–C20_Å": 2.27, "bonded": "Pt to 1 Si"}, "after": {"eV_against_the_top_on_the_structures_mesh": -0.22, "parting_Pt1–C20_Å": 2.29, "bonded": "Pt to 1 Si"}}, "at_the_top": {"bonds_to_the_slab_Å": {"Pt1–Si(l)": [2.74]}, "own_bonds_Å": {"Pt1–C2": 2.08, "Pt1–C6": 2.08, "Pt1–C10": 2.1, "C14–C16": 1.4, "Pt1–C18": 2.49, "C16–C18": 1.43, "Pt1–C20": 2.27, "C18–C20": 1.43, "Pt1–C22": 2.45, "C14–C22": 1.43, "C20–C22": 1.43}, "bader_charge_e": -0.13, "bader_charges_e": {"Pt1": 0.37, "C2": -0.1, "C6": -0.1, "C10": -0.06, "C14": -0.06, "C16": -0.06, "C18": -0.1, "C20": -0.09, "C22": -0.11}, "work_function_eV": {"the_layer_alone": 4.58, "with_it": 4.25}, "wavenumbers_cm-1": "50i 30 36 45 55 72 98 119 124 136 142 188 195 234 254 261 290 327 503 527 531 562 578 708 751 787 800 809 819 824 831 840 844 852 855 901 989 999 1037 1042 1109 1191 1197 1232 1243 1323 1336 1385 1396 1402 1406 1411 1422 1425 1435 2907 2907 2950 2990 2994 3013 3015 3047 3064 3106 3121 3134 3136 3157", "structure_Å": "Pt1 0.00 0.00 5.19; C2 -0.06 1.99 4.58; H3 -0.96 2.22 4.00; H4 -0.03 2.64 5.47; H5 0.84 2.19 3.97; C6 -1.99 -0.22 4.65; H7 -2.29 0.45 3.84; H8 -2.65 -0.04 5.51; H9 -2.12 -1.27 4.32; C10 -0.79 0.77 6.97; H11 -1.55 1.52 6.72; H12 -1.24 -0.05 7.54; H13 0.02 1.24 7.54; C14 2.58 -1.28 4.83; H15 3.36 -1.04 4.11; C16 1.68 -2.35 4.76; H17 1.63 -3.11 3.98; C18 0.78 -2.26 5.87; H19 0.02 -2.99 6.14; C20 1.22 -1.18 6.69; H21 0.89 -0.97 7.70; C22 2.27 -0.50 5.99; H23 2.85 0.34 6.37; Si(l) 0.25 -0.26 2.48"}}, "notes": ["Pt(CH3)3(Cp)* is bound differently on the clean face (C to 1 Si), so the two faces' values are of unlike states.", "Pt(CH3)3(Cp)* is taken as it lands from the gas, with no full bond from its Pt to the slab. A form with one may be much lower, and may be the one in which it lands on another face.", "The clean face's top is no saddle.", "The two faces' tops are bound in unlike ways, so their difference includes a change of path.", "In RPBE the reactant lies above the free molecule at this structure, so barriers and rates from that state mean little there."], "doubts": ["Some of these results are doubtful; see the notes after them."], "notes_on_the_results": {"doubts": ["(Cp)* moves an atom of the slab or the layer by 1.2 Å, so it doesn't simply lie on the face as that was cut.", "In rev-vdW-DF2 1 of 5 starts of (Cp)* didn't stay as they were. The lowest of those moved an atom of the surface by 1.6 Å, 0.11 eV above the given state."]}, "run_times": ["a search for a fragment's layers with the learned potential PET-MAD (124 atoms): 2,722 s on 16 vCPUs (AMD EPYC).", "anneals by molecular dynamics, and relaxations with a learned potential, and not DFT (121 atoms): 119 s on one shared H100.", "relaxations with a learned potential, and not DFT (121 atoms): 1 s on one shared H100.", "rev-vdW-DF2 relaxation of a slab in our DFT code, 5 runs (121 atoms): 138 to 180 s each on 16 vCPUs (AMD EPYC, Intel Xeon).", "rev-vdW-DF2 single point on a slab in our DFT code, with a search for lower electronic states, 4 runs (121 to 144 atoms): 53 to 506 s each on 16 vCPUs (AMD EPYC).", "a search for a fragment's poses with the learned potential PET-MAD (144 atoms): 1,720 s on 16 vCPUs (Intel Xeon).", "a search for a step's saddles with the learned potential PET-MAD, 2 runs (144 atoms): 4,942 to 5,139 s each on 16 vCPUs (Intel Xeon).", "rev-vdW-DF2 search for a saddle and its ends in our DFT code, with the learned potential PET-MAD choosing the steps, 2 runs (144 atoms): 1,511 to 3,237 s each on 16 vCPUs (AMD EPYC, Intel Xeon).", "r²SCAN+rVV10 single point on a slab in our DFT code, with a search for lower electronic states, 2 runs (121 to 144 atoms): 326 to 556 s each on 16 vCPUs (AMD EPYC, Intel Xeon).", "optB88-vdW single point on a slab in our DFT code, with a search for lower electronic states, 2 runs (121 to 144 atoms): 74 to 113 s each on 16 vCPUs (Intel Xeon).", "RPBE single point on a slab in our DFT code, with a search for lower electronic states, 2 runs (121 to 144 atoms): 65 to 87 s each on 16 vCPUs (AMD EPYC, Intel Xeon).", "rev-vdW-DF2 force constants of an adsorbate by finite differences in our DFT code, 4 runs (144 atoms): 996 to 3,485 s each on 16 vCPUs (AMD EPYC, Intel Xeon)."]}